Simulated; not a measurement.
{"formula": "Co6Ni5Pt", "space_group": "Immm", "property": "magnetic ground state among collinear orders", "method": {"name": "r²SCAN", "program": "dft", "known_error": "On metals of V to Ni other than oxides and halides in our tests, it told rightly whether a magnet has a net moment or is an antiferromagnet in 82 of 96, made strong magnets' net moments 14% too large on average, and gave moments to 13 of 22 that have no magnetic order. Its competing phases and elements may have used any of our builds. Put on one zero, their energies agreed within 0.13 meV per atom in nine of ten, but about one magnetic run in fifty ended in another state."}, "notes": ["The moments are spins alone, and a site's is that within a sphere whose radius is about 0.4 of its atom's shortest bond.", "A label such as Co1 counts that element's sites, in the structure's order.", "The values with spin–orbit coupling rest on a further run, with no atom moved and the spins started along c. All the others leave it out.", "Moments that are too large can reverse the polarisation's sign, as they do in iron.", "r²SCAN puts the magnetic metals Cr, Fe and Co too low in energy beside many of their compounds, so one that has been made can seem unstable, most of all where that element is among its competing phases.", "In our tests r²SCAN made most magnetic metals' net moments too large, a few by over half. A weak moment can be several times too large, and even a large one may not be real."], "caution": "Some of these results are doubtful; see the notes after them.", "values": {"magnetic_order": "ferromagnetic", "kind_of_order_is_decided_in_this_method": true, "net_moment_μB_per_formula_unit": 15.28, "magnetisation_T": 1.34, "site_moments_μB": {"Co1": 2.02, "Co2": 2.03, "Ni1": 0.79, "Ni2": 0.79, "Ni3": 0.78, "Pt": 0.37}, "spin_polarisation_at_fermi_level_percent": -56, "with_spin_orbit": {"sizes_of_spin_moments_μB": {"Co": 2.02, "Ni": 0.78, "Pt": 0.36}, "net_spin_moment_μB_per_formula_unit": 15.18}, "without_it_on_the_same_k_points": {"sizes_of_spin_moments_μB": {"Co": 2.02, "Ni": 0.78, "Pt": 0.36}, "net_spin_moment_μB_per_formula_unit": 15.2}, "list_of_orders": [{"order": "parallel spins", "energy_meV_per_magnetic_atom": 0}, {"order": "spins opposed in none of the Co2–Co2 pairs at 2.43 Å and all of the Co1–Co1 pairs at 3.52 Å (no moment on Ni)", "energy_meV_per_magnetic_atom": 120}, {"order": "spins opposed in all of the Co2–Co2 pairs at 2.43 Å, all of the Co2–Ni3 pairs at 2.43 Å, none of the Co1–Ni2 pairs at 2.47 Å and none of the Co1–Co1 pairs at 3.52 Å (0.3 to 0.8 μB on Ni)", "energy_meV_per_magnetic_atom": 133}]}, "structure": {"cell": {"a": 3.49, "b": 7.304, "c": 10.462}, "sites": [["Co", "4g", 0, 0.2414, 0], ["Co", "8l", 0, 0.254, 0.3304], ["Ni", "2b", 0, 0.5, 0.5], ["Ni", "4i", 0, 0, 0.1652], ["Ni", "4j", 0.5, 0, 0.3262], ["Pt", "2c", 0.5, 0.5, 0]], "relaxed_in": "r²SCAN", "starting_structure": "a calculated one from the Alexandria database"}, "ground_state": {"method": "r²SCAN", "program": "dft", "energy_above_hull_meV_per_atom": 23}, "notes_on_the_results": {"notes": ["By their coarse meshes of k-points, the list's energies can be several meV off.", "The polarisation is averaged over about 0.1 eV, and is negative since it favours the minority spin.", "This is the lowest state found from 36 collinear starts. The list's distances and energies, per Co or Ni atom, are from rougher runs with fewer k-points, on the structure relaxed from parallel spins. With the two compared states relaxed and with the full k-points, the best other state (spins opposed in all of the Co2–Co2 pairs at 2.43 Å, all of Co2–Ni3 at 2.43 Å, none of Co1–Ni2 at 2.47 Å and none of Co1–Co1 at 3.52 Å) lies 118 meV per Co or Ni atom higher. The list leaves out further states, from +164 up."]}}